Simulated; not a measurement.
{"formula": "La3VO5(OH)3", "space_group": "P2_1/m", "property": "surface energy and band edges", "of": {"face": "(1 2 1)", "termination": "H (out of VO2H), with O (out of O2H) at 0.62 Å, OH (out of O2H) at 1.47 Å, 4 O at 1.70 Å, VO2 (out of VO2H) at 2.08 Å and 3 La at 2.26 Å beneath it as cut"}, "method": {"name": "r²SCAN+U (U = 1 eV on V) on a slab, with HSE06 for the band edges that are marked so", "program": "dft", "known_error": "Magnets with a gap are untested, and on ten faces of other crystals ionisation energies were on average 0.8 eV too low in r²SCAN and 0.4 eV off in HSE06, and up to 1.7 and 1.1 too low. No slab in those tests had a U."}, "notes": ["The slab was started in the crystal's magnetic order, and no other was tried at the face.", "The band edges are the crystal's own, and leave out the face's states in the gap.", "The moments are sizes, for each element's outermost atoms, however deep those lie. Each is within a sphere whose radius is about 0.4 of its atom's shortest bond, so a change in that bond at the face changes the value by that alone.", "The cut isn't flat, but goes round some atoms.", "The cut breaks 11.3 La–O (2.45 to 2.66 Å) and 1.6 V–O (1.93 Å) bonds per nm², for the two new faces together.", "The slab is bare and stoichiometric. A learned potential (PET-OMat) chose its cut and starting positions, from which r²SCAN+U relaxed it, with its middle held. A reconstruction may have been missed.", "The remaining notes are on the crystal's structure and ground state.", "r²SCAN+U can choose the wrong magnetic order, or give one to a crystal that really has none.", "A U can give moments to a compound with one d electron that really has none, as it does the metal SrVO₃, and VO₂, whose ions really pair."], "caution": "Some of these results are doubtful; see the notes after them.", "structure": {"cell": {"a": 5.689, "b": 10.685, "c": 6.405, "beta": 104.53}, "sites": [["La", "2e", 0.2235, 0.25, 0.1993], ["La", "4f", 0.3114, 0.0435, 0.6984], ["V", "2e", 0.8092, 0.25, 0.5284], ["O", "2e", 0.4624, 0.25, 0.9118], ["O", "2e", 0.9457, 0.25, 0.7975], ["O", "4f", 0.0112, 0.628, 0.5962], ["O", "4f", 0.2651, 0.021, 0.0692], ["O", "4f", 0.4565, 0.6325, 0.5397], ["H", "2e", 0.6329, 0.25, 0.9133], ["H", "4f", 0.155, 0.5412, 0.0989]], "relaxed_in": "r²SCAN+U (U = 1 eV on V)", "starting_structure": "a calculated one from the Materials Project", "slab": {"atoms": 180, "thickness_A": 18.2, "surface_cell": {"a": 9.57, "b": 13.01, "gamma": 94.0}}}, "values": {"surface_energy_J_per_m2": 0.65, "ionisation_energy_eV": 3.79, "electron_affinity_eV": 1.93, "ionisation_energy_hse06_eV": 4.79, "electron_affinity_hse06_eV": 1.32, "gap_at_face_eV": 1.54, "filled_surface_states_above_valence_top_eV": 0.1, "empty_surface_states_below_conduction_bottom_eV": 0.21, "tensile_surface_stress_averaged_over_directions_N_per_m": 1.2, "outer_atoms_move_out_from_slab_middle_A": {"H": -0.65}, "moment_within_spheres_of_topmost_atoms_μB": {"V": 0.69}, "their_moment_within_spheres_in_the_crystal_μB": {"V": 0.72}}, "ground_state": {"method": "r²SCAN+U", "program": "dft", "energy_above_hull_meV_per_atom": 0, "magnetic_order": "ferromagnetic", "kind_of_order_is_decided_in_this_method": false}, "notes_on_the_results": {"notes": ["Relaxing moves H atoms by up to 3.5 Å, so the values are of a face that has rearranged, and may no longer end as it was cut.", "In HSE06 the crystal and the slab may have their open shells in different states, so its band edges are less sure.", "In the slab's middle, the orbitals that have a U started from the crystal's own filling. Near its faces they went on from a thinner slab's, which had started from that too. The free atoms were slightly shaken. Some or all of the outer V ions ended in another filling than the crystal's. The outer ions' other fillings weren't searched, and one may lie lower.", "The remaining notes are on the crystal's structure and ground state.", "The magnetic order is undecided, since the lowest states are too close to rank with confidence.", "The gap depends on the order: in r²SCAN+U and on the same k-points, another state, with opposed spins and no net moment, has a gap that is 0.05 eV wider."]}, "run_times": {"this_property": ["The learned potential PET-OMat, first guess at the structure, which DFT may not use (30 atoms): 10 s on 4 vCPUs (AMD EPYC).", "The learned potential PET-OMat, screening and relaxations of candidate slabs, 5 runs: from 7 s (at most 96 atoms) to 15 min (at most 96 atoms, 12 faces) on 16 vCPUs (AMD EPYC), summing to 31 min.", "r²SCAN+U relaxation in a fixed cell, 9 runs (spin-polarised): from 48 s (30 atoms, 32 k-points, 6 steps) to 13 min (150 atoms, 6 k-points, cell with vacuum, 8 steps) on 16 vCPUs (AMD EPYC), summing to 44 min.", "r²SCAN+U single point, 12 runs (spin-polarised): from 17 s (30 atoms, 32 k-points) to 5.7 min (180 atoms, 6 k-points, cell with vacuum) on 16 vCPUs, summing to 20 min.", "r²SCAN+U single point with band energies, 3 runs (spin-polarised, cell with vacuum): from 4.5 min (90 atoms, 8 k-points, bands at 22 k-points) to 14 min (180 atoms, 6 k-points, bands at 14 k-points) on 16 vCPUs (AMD EPYC), summing to 28 min.", "r²SCAN+U single point with band energies (30 atoms, 18 k-points, bands at 1 k-point, spin-polarised): 31 s on 4 vCPUs (AMD EPYC).", "HSE06 single point with band energies (30 atoms, 18 k-points, bands at 3 k-points, spin-polarised): 52 s on 16 vCPUs (AMD EPYC).", "HSE06 single point (60 atoms, 6 k-points, spin-polarised, cell with vacuum): 81 min on 16 vCPUs (AMD EPYC).", "HSE06 single point, 2 runs (2 k-points, spin-polarised, cell with vacuum): 39 min (90 atoms) and 64 min (120 atoms) on 32 vCPUs (AMD EPYC).", "Together these used 110 vCPU-hours.", "These runs were for 3 cuts of its faces together."]}}